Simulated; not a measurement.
{"film": "hydrogenated amorphous silicon carbonitride (SiCN:H) with 39% H", "guest": "Ag", "method": "Plane-wave PAW DFT in our DFT code, at Γ, in fixed periodic cells with one added atom of the guest. Many starts were proposed by a learned potential, and r²SCAN found every structure here, with a cutoff of 330 eV, coarse grids and a held total spin. Energies are single points at those structures, with a free spin and the program's search for lower electronic states, in r²SCAN, r²SCAN+rVV10 and PBEsol at 570 eV, and in HSE06 and DD-PBE0 at 510 eV. (The cutoffs are smooth, and the program's warnings quote their upper ends, 10% higher.) Another method may prefer another site, spin or path than r²SCAN's. DD-PBE0 is PBE0 with 1/ε∞ of exact exchange, here 0.3. A full shell with a wide gap was tested for a magnetic state only in r²SCAN. There is no spin–orbit coupling, and no thermal or zero-point term. A cell's highest filled and lowest empty Kohn–Sham levels are given where they lie at the guest, shifted for its images, which can put them outside the gap.", "cells": "The film is modelled by 5 periodic cells, with no surface, which were chosen from 12 for a low energy and a wide gap. Each was built from chosen groups, with no dangling bond, by Wooten, Winer and Weaire's bond switching on our own rough springs, at a chosen 1.9 g/cm³, so its chemistry is assumed, and a deposited film has more defects. The learned potential PET-MAD-S 1.6 then relaxed each, with or without a brief anneal, and kept whichever of 50 or more local disturbances lowered it, and r²SCAN+rVV10 relaxed it to zero stress. This record uses 4 of them.", "check_against_measurements": "We found no measured energy of solution or charge level to check these against. Ten ions' bonds in silica, two silicate glasses and As₂Se₃ were a mean of 3.7% from those in X-ray absorption, and mostly too long, which missed our mark of 3%. The measured ions have compensating charges nearby, which these lack, and six are in a glass of another composition.", "known_errors": "Cells scatter by a median 0.14 eV, and in 10 trials another seed's first search moved the stablest energy by a mean of 0.15 eV (each about 6% of a typical one), and at worst by 0.65 eV. In cells four times as large, 9 energies at charge +1 moved by a mean of 0.02 eV (about 1%), 16 at +2 by 0.10 eV (2%), and 10 at higher charges by 0.25 eV (5%), and at worst by 0.53 eV. About a tenth of charged sites have a potential that is centred away from the guest, and can be further off. VASP's r²SCAN, at the same structures, differed from 21 energies of solution by a mean of 0.04 eV (1.5%). A search twice as hard found a site over 0.1 eV lower for 16 of 81 charges, and ended that much higher for 3. Real films have rarer and deeper sites, and other defects, than a few small cells do, and their density may differ.", "film_alone": {"atoms_in_a_cell": {"Si": 36, "N": 22, "C": 28, "H": 54}, "density_g_per_cm3": 1.89, "r²SCAN_permittivity_at_Γ_as_a_median_of_three_cells": {"static": 4.92, "optical": 3.31}, "gap_at_Γ_eV": {"r²SCAN": 4.04, "r²SCAN+rVV10": 3.95, "PBEsol": 3.52, "HSE06": 4.76, "DD-PBE0": 5.89}}, "definitions": "An energy of solution is that of moving one atom from its own crystal (fcc Ag, relaxed in each semilocal method on a dense mesh), or from the vacuum, to the lowest site found in a cell. Any electrons go to or from the middle of that method's gap. A real contact sets another Fermi level, and each eV higher adds the charge × 1 eV, so a negative energy needn't mean that the metal dissolves. A charge is the whole cell's, and needn't be the guest's oxidation state. Its images are corrected by Kumagai and Oba's scheme. Charges from −1 to +2 were tried. A learned potential relaxed over 100 starts in a cell, in its voids and its bonds, and at each charge r²SCAN relaxed the lowest few and some others. The guest replaces no atom, so a slow reaction with the film could end lower. A charge has values only if r²SCAN leaves no loose electron, hole or spin in the film in at least half of the cells, though the film's own bonds may take up or give a pair of electrons. A level under 0 or over the gap lies in a band. Two of the film's atoms count as bonded up to 0.33 Å over their covalent radii's sum, unless both are Si, Ge, B or P and they share two or more N, O or C neighbours. A bond is listed as broken or made only if their distance also changes by over 0.5 Å, and a metal's contacts with metals, Si or Ge aren't listed.", "stablest_charge_at_mid-gap": {"r²SCAN": "−1", "r²SCAN+rVV10": "−1", "PBEsol": "−1", "HSE06": "+1", "DD-PBE0": "+1"}, "its_mean_energy_of_solution_eV": {"from_its_crystal": {"r²SCAN": 1.86, "r²SCAN+rVV10": 1.87, "PBEsol": 2.01}, "from_the_free_atom": {"r²SCAN": -1.02, "r²SCAN+rVV10": -1.3, "PBEsol": -1.08, "HSE06": -0.4, "DD-PBE0": -0.47}}, "references'_moments_μB": {"the_free_atom": 1.0}, "mean_charge_levels_over_the_valence_edge_eV": {"r²SCAN": {"+2/+1": -0.49, "+1/−1": 1.84}, "r²SCAN+rVV10": {"+2/+1": -0.49, "+1/−1": 1.85}, "PBEsol": {"+2/+1": -0.73, "+1/−1": 1.69}, "HSE06": {"+2/+1": -0.15, "+1/−1": 2.45}, "DD-PBE0": {"+2/+1": 0.41, "+1/−1": 3.09}}, "methods_agree_on": {"the_stablest_charge": false, "the_sign_from_its_crystal": true, "the_sign_from_the_free_atom": true}, "by_charge": {"−1": {"mean_from_its_crystal_eV": {"r²SCAN": 1.86, "r²SCAN+rVV10": 1.87, "PBEsol": 2.01}, "mean_from_the_free_atom_eV": {"r²SCAN": -1.02, "r²SCAN+rVV10": -1.3, "PBEsol": -1.08, "HSE06": -0.26, "DD-PBE0": -0.19}, "r²SCAN_lowest_sites": {"cell 1": {"from_its_crystal_eV": 1.98, "charge_correction_in_that_eV": 0.39, "film's_bonds_changed": {"broken": {"N–H": 1}}, "neighbours_Å": "H 1.64, N 2.15", "guest's_Bader_charge_e": 0.2, "cell's_moment_μB": 0, "highest_filled_level": {"over_the_film's_valence_edge_eV": 1.25, "share_on_the_guest": 0.46}, "atoms_within_3.6_Å_of_the_guest_xyz": "H 1.05 -1.25 -0.01; N -1.34 1.68 -0.12; H -2.03 -1.38 0.69; H 2.01 1.70 0.33; H -1.51 -1.28 -1.91; H 1.84 0.57 2.26; Si -0.69 2.89 -1.13; Si -2.25 2.23 1.22; H 0.69 1.67 2.99"}, "cell 2": {"from_its_crystal_eV": 2.12, "charge_correction_in_that_eV": 0.38, "film's_bonds_changed": {"broken": {"N–H": 1}}, "neighbours_Å": "H 1.62, N 2.14", "guest's_Bader_charge_e": 0.19, "cell's_moment_μB": 0, "highest_filled_level": {"over_the_film's_valence_edge_eV": 0.89, "share_on_the_guest": 0.42}, "atoms_within_3.6_Å_of_the_guest_xyz": "H -0.03 -1.34 -0.91; N -0.15 1.83 1.09; H 2.05 -0.97 1.20; H 2.47 1.07 0.02; H -2.30 0.63 1.26; H -0.82 -0.45 2.62; H -0.09 -2.73 1.05; Si -0.83 2.85 -0.04; H 1.50 0.21 -2.93; H 0.10 1.23 -3.11; H -2.00 2.05 -1.89; C 2.31 -1.18 2.25; N 0.43 3.25 -1.20; N -0.28 -0.66 3.45; Si 0.84 2.70 2.18; C 3.01 1.85 -0.52; Si 1.81 2.46 -1.88; C 1.19 1.24 -3.16"}, "cell 3": {"from_its_crystal_eV": 2.22, "charge_correction_in_that_eV": 0.37, "film's_bonds_changed": {"broken": {"N–H": 1}}, "neighbours_Å": "H 1.60, N 2.12", "guest's_Bader_charge_e": 0.21, "cell's_moment_μB": 0, "highest_filled_level": {"over_the_film's_valence_edge_eV": 1.16, "share_on_the_guest": 0.43}, "atoms_within_3.6_Å_of_the_guest_xyz": "H -1.16 0.23 -1.08; N 1.59 -0.35 1.37; H -1.52 -0.01 1.99; H -1.21 2.42 0.18; H 0.39 2.92 -0.34; Si 1.50 -2.00 1.63; H -2.01 -1.64 -1.50; Si 2.94 0.39 0.63; H -2.96 -0.65 0.62; H 2.99 0.14 -0.84; N -0.09 -2.71 1.71; C -0.67 3.19 -0.38; N 0.46 -2.95 -1.46; H 1.79 -2.80 0.41; H -2.98 -0.14 -1.57; H 1.43 -2.67 -1.52; H 0.55 -0.54 -3.32; C -1.87 -0.55 2.89"}, "cell 4": {"from_its_crystal_eV": 1.11, "charge_correction_in_that_eV": 0.28, "film's_bonds_changed": {"broken": {"Si–C": 1}}, "neighbours_Å": "H 2.12, Si 2.40", "guest's_Bader_charge_e": -0.17, "cell's_moment_μB": 0, "atoms_within_3.6_Å_of_the_guest_xyz": "H 0.10 -0.50 2.06; Si 0.74 -0.68 -2.18; H -0.61 1.13 2.40; C -0.36 0.15 2.83; H -0.70 1.50 -2.40; H -2.77 -0.84 -0.96; H -2.64 1.24 -0.90; H 1.68 -1.81 -1.98; H 1.08 2.97 -0.51; H -2.49 -2.29 -0.02; H -1.29 -0.34 3.13; H 2.25 1.17 2.39; C -0.78 -1.46 -3.14"}}}, "0": {"mean_from_its_crystal_eV": {"r²SCAN": 2.16, "r²SCAN+rVV10": 2.14, "PBEsol": 2.3}, "mean_from_the_free_atom_eV": {"r²SCAN": -0.71, "r²SCAN+rVV10": -1.03, "PBEsol": -0.79, "HSE06": -0.27, "DD-PBE0": -0.26}, "r²SCAN_lowest_sites": {"cell 1": {"from_its_crystal_eV": 2.39, "film's_bonds_changed": "none", "neighbours_Å": "H 2.06, H 2.17", "guest's_Bader_charge_e": 0.0, "cell's_moment_μB": 1.0, "guest's_Hirshfeld_moment_μB": 0.62, "highest_filled_level": {"over_the_film's_valence_edge_eV": 1.31, "share_on_the_guest": 0.5}, "lowest_empty_level": {"over_the_film's_valence_edge_eV": 2.37, "share_on_the_guest": 0.44}, "atoms_within_3.6_Å_of_the_guest_xyz": "H -1.85 0.63 0.64; H -1.03 -1.58 -1.07; H -1.34 0.80 -1.97; H -0.09 -2.50 1.21; H 1.10 -0.54 2.55; H -0.61 2.89 0.09; H -2.04 -1.70 1.95; H -3.22 -1.05 -0.45; C -2.14 0.79 -2.72; Si -1.21 -3.03 -1.46; Si -3.22 1.21 1.03; H 1.09 -3.23 -1.13"}, "cell 2": {"from_its_crystal_eV": 2.45, "film's_bonds_changed": "none", "neighbours_Å": "N 2.65", "guest's_Bader_charge_e": 0.04, "cell's_moment_μB": 1.0, "guest's_Hirshfeld_moment_μB": 0.63, "highest_filled_level": {"over_the_film's_valence_edge_eV": 1.32, "share_on_the_guest": 0.54}, "lowest_empty_level": {"over_the_film's_valence_edge_eV": 2.4, "share_on_the_guest": 0.49}, "atoms_within_3.6_Å_of_the_guest_xyz": "H 2.42 -0.41 -0.54; N 1.05 -2.32 0.72; H -1.87 -1.56 -1.16; H -1.92 -1.93 0.65; H -0.01 -0.98 2.63; H 0.68 -0.27 -2.75; H -2.37 -0.33 1.91; H 2.85 1.20 -1.09; C 3.24 0.30 -0.59; Si 0.99 -2.05 2.43; C 0.37 -1.23 -3.16; H -2.03 2.69 0.58; H -3.29 0.97 -0.41; N -1.72 -2.88 0.91; Si -0.24 -3.49 0.34; H 3.52 0.58 0.42"}, "cell 3": {"from_its_crystal_eV": 2.4, "film's_bonds_changed": "none", "neighbours_Å": "H 2.34, N 2.60", "guest's_Bader_charge_e": 0.06, "cell's_moment_μB": 1.0, "guest's_Hirshfeld_moment_μB": 0.56, "highest_filled_level": {"over_the_film's_valence_edge_eV": 1.86, "share_on_the_guest": 0.44}, "lowest_empty_level": {"over_the_film's_valence_edge_eV": 2.92, "share_on_the_guest": 0.41}, "atoms_within_3.6_Å_of_the_guest_xyz": "H -0.54 0.41 2.24; H -0.26 -1.77 -1.68; H -0.39 -2.05 1.52; N 2.55 -0.48 -0.17; H -0.10 2.78 -1.09; N 1.31 0.10 -2.72; Si 2.58 0.48 -1.60; N -0.31 -0.07 3.11; H -3.00 -0.37 -0.93; Si 0.86 -1.60 -2.67; H -2.80 0.43 1.77; H 0.75 3.37 0.32; Si -0.31 -1.78 2.99; H 2.27 2.07 1.76; N 2.70 2.06 -1.12"}, "cell 4": {"from_its_crystal_eV": 1.41, "film's_bonds_changed": {"broken": {"Si–C": 1}}, "neighbours_Å": "C 2.21, Si 2.46", "guest's_Bader_charge_e": 0.19, "cell's_moment_μB": 1.0, "guest's_Hirshfeld_moment_μB": 0.22, "highest_filled_level": {"over_the_film's_valence_edge_eV": 0.99, "share_on_the_guest": 0.22}, "lowest_empty_level": {"over_the_film's_valence_edge_eV": 1.97, "share_on_the_guest": 0.24}, "atoms_within_3.6_Å_of_the_guest_xyz": "C 1.74 0.95 -0.96; Si -0.93 2.04 1.02; H 1.16 -1.01 2.03; H -2.23 0.94 -0.79; Si 2.81 0.04 0.24; C -2.53 1.36 0.18; H 0.89 -2.71 -0.45; C 2.21 -0.68 2.00; H -0.58 0.54 -2.99; H 0.19 -2.42 -2.04; Si 1.54 2.80 -0.74; C 1.05 -2.87 -1.52; Si 1.86 0.72 -2.82; C 0.06 3.48 0.21"}}}, "+1": {"mean_from_its_crystal_eV": {"r²SCAN": 2.21, "r²SCAN+rVV10": 2.12, "PBEsol": 2.15}, "mean_from_the_free_atom_eV": {"r²SCAN": -0.66, "r²SCAN+rVV10": -1.05, "PBEsol": -0.94, "HSE06": -0.4, "DD-PBE0": -0.47}, "r²SCAN_lowest_sites": {"cell 1": {"from_its_crystal_eV": 2.34, "charge_correction_in_that_eV": 0.29, "film's_bonds_changed": "none", "neighbours_Å": "H 2.21, N 2.29, N 2.38, N 2.59, Si 2.87", "guest's_Bader_charge_e": 0.57, "cell's_moment_μB": 0}, "cell 2": {"charge_correction_in_that_eV": 0.26, "film's_bonds_changed": {"broken": {"Si–C": 1}, "made": {"Si–N": 1}}, "neighbours_Å": "C 2.31, H 2.33, N 2.41", "guest's_Bader_charge_e": 0.48, "cell's_moment_μB": 0, "highest_filled_level": {"over_the_film's_valence_edge_eV": -0.25, "share_on_the_guest": 0.15}, "atoms_within_3.6_Å_of_the_guest_xyz": "C -1.74 1.36 0.66; H 0.88 1.94 0.94; H -0.23 -1.62 1.76; N -0.05 -1.11 -2.14; H 1.25 1.64 -1.29; Si -0.49 2.23 1.56; N -2.41 -1.46 -0.35; Si -1.22 -2.25 -1.36; Si -0.32 0.55 -2.93; C 1.20 1.55 -2.38; C -1.08 -1.61 2.46; H 2.28 -0.54 2.15; Si -2.46 1.80 -0.95; H 2.35 -2.04 -0.70; N -1.85 1.17 -2.48; Si -2.59 -1.64 1.37; N -0.56 -3.43 -0.22; N 1.82 -0.29 3.02; N -0.44 1.58 3.18; N 2.67 -1.77 -1.62"}, "cell 3": {"from_its_crystal_eV": 2.09, "charge_correction_in_that_eV": 0.31, "film's_bonds_changed": "none", "neighbours_Å": "N 2.15, N 2.20", "guest's_Bader_charge_e": 0.54, "cell's_moment_μB": 0, "atoms_within_3.6_Å_of_the_guest_xyz": "N 1.55 -0.49 -1.41; N -1.35 -0.11 1.73; H 1.35 2.02 0.53; H 2.06 0.08 1.51; H -2.23 0.20 1.31; H -1.53 -2.23 0.30; Si -1.35 -1.90 1.75; C 2.63 -0.77 1.12; Si 3.17 -0.36 -0.60; Si 1.74 -2.43 1.28; Si 1.57 0.45 -2.88; Si 1.98 -2.22 -1.68; H -0.23 3.31 -0.95; N 1.44 -3.14 -0.33; C 1.96 2.90 0.28; N 1.70 2.02 -2.36; C 0.23 -2.59 2.43; H -0.47 2.84 2.09; Si -1.19 0.77 3.28"}, "cell 4": {"from_its_crystal_eV": 2.24, "charge_correction_in_that_eV": 0.29, "film's_bonds_changed": "none", "neighbours_Å": "H 2.34, N 2.35, N 2.40", "guest's_Bader_charge_e": 0.61, "cell's_moment_μB": 0, "lowest_empty_level": {"over_the_film's_valence_edge_eV": 2.05, "share_on_the_guest": 0.42}, "atoms_within_3.6_Å_of_the_guest_xyz": "H 1.18 -1.01 1.75; N -0.32 1.29 -1.94; N -0.61 -2.28 -0.46; N -2.52 -0.37 -1.34; H 2.19 -0.69 -1.90; Si 0.19 -2.26 -2.04; Si -1.52 0.22 -2.66; H -0.15 -0.94 2.96; H -1.94 1.84 1.64; H -2.58 -0.98 1.48; Si -2.34 -1.98 -0.69; H 2.24 1.41 -1.75; C 0.87 -1.30 2.77; H -3.11 0.27 -0.85; C 2.03 -1.76 -1.91; N -0.70 3.32 -0.04; Si 1.20 1.49 -2.81; H 2.43 -2.16 -0.98; Si -1.29 2.74 -1.57; H 0.24 1.38 3.16; Si -0.96 2.97 1.67"}}}, "+2": {"mean_from_its_crystal_eV": {"r²SCAN": 4.72, "r²SCAN+rVV10": 4.59, "PBEsol": 4.64}, "mean_from_the_free_atom_eV": {"r²SCAN": 1.85, "r²SCAN+rVV10": 1.42, "PBEsol": 1.55, "HSE06": 2.12, "DD-PBE0": 2.07}, "r²SCAN_lowest_sites": {"cell 1": {"from_its_crystal_eV": 4.96, "charge_correction_in_that_eV": 0.89, "film's_bonds_changed": {"broken": {"Si–C": 1}, "made": {"Si–N": 1}}, "neighbours_Å": "H 2.16, H 2.23, N 2.26, N 2.40, Si 3.00", "guest's_Bader_charge_e": 0.59, "cell's_moment_μB": 1.0, "guest's_Hirshfeld_moment_μB": 0.04, "highest_filled_level": {"over_the_film's_valence_edge_eV": -1.31, "share_on_the_guest": 0.14}, "lowest_empty_level": {"over_the_film's_valence_edge_eV": 0.49, "share_on_the_guest": 0.06}}, "cell 2": {"from_its_crystal_eV": 4.37, "charge_correction_in_that_eV": 1.06, "film's_bonds_changed": {"broken": {"Si–C": 1}, "made": {"Si–N": 1}}, "neighbours_Å": "H 1.97, N 2.40, N 2.62", "guest's_Bader_charge_e": 0.56, "cell's_moment_μB": 1.0, "guest's_Hirshfeld_moment_μB": 0.01, "lowest_empty_level": {"over_the_film's_valence_edge_eV": 0.02, "share_on_the_guest": 0.01}, "atoms_within_3.6_Å_of_the_guest_xyz": "H -0.53 1.64 0.95; N 1.25 -1.52 -1.38; H -0.21 2.04 -1.26; H 2.27 0.68 0.90; H 1.05 -0.47 2.35; N -1.41 -0.91 -2.02; H 1.10 -2.34 -0.79; H -1.60 -1.45 1.89; C -0.21 1.78 -2.32; Si 0.11 -1.51 -2.80; N 0.48 -0.19 3.15; H 1.27 -2.70 1.38; Si -1.80 2.26 1.67; Si -1.70 0.72 -2.80; Si -2.56 -2.03 -1.19; Si 1.50 1.18 -2.99; C 3.36 0.85 0.94"}, "cell 3": {"from_its_crystal_eV": 4.54, "charge_correction_in_that_eV": 0.93, "film's_bonds_changed": "none", "neighbours_Å": "N 2.16, N 2.21", "guest's_Bader_charge_e": 0.55, "cell's_moment_μB": 1.0, "atoms_within_3.6_Å_of_the_guest_xyz": "N 1.57 -0.50 -1.40; N -1.35 -0.13 1.74; H 1.36 2.02 0.55; H 2.06 0.07 1.52; H -2.22 0.18 1.32; H -1.47 -2.22 0.28; Si -1.34 -1.92 1.73; C 2.64 -0.77 1.13; Si 3.18 -0.36 -0.58; Si 1.74 -2.43 1.28; Si 1.58 0.45 -2.87; Si 1.98 -2.22 -1.68; H -0.24 3.31 -0.95; N 1.42 -3.14 -0.33; C 1.96 2.89 0.29; N 1.73 2.02 -2.35; H -0.46 2.83 2.10; C 0.24 -2.60 2.45; Si -1.19 0.75 3.29"}, "cell 4": {"from_its_crystal_eV": 5.01, "charge_correction_in_that_eV": 1.1, "film's_bonds_changed": "none", "neighbours_Å": "N 2.33, N 2.42", "guest's_Bader_charge_e": 0.62, "cell's_moment_μB": 1.0, "atoms_within_3.6_Å_of_the_guest_xyz": "N -0.33 1.24 -1.95; H 1.28 -1.07 1.70; N -0.59 -2.30 -0.45; N -2.51 -0.41 -1.34; H -0.12 -0.98 2.83; H 2.21 -0.74 -1.94; Si 0.20 -2.28 -2.04; Si -1.52 0.17 -2.67; H -1.92 1.77 1.66; C 0.91 -1.34 2.69; H -2.57 -1.03 1.51; Si -2.33 -2.01 -0.67; H 2.25 1.32 -1.78; H -3.11 0.23 -0.86; C 2.04 -1.81 -1.95; N -0.71 3.28 -0.04; Si -1.30 2.69 -1.57; Si 1.20 1.42 -2.83; H 2.46 -2.22 -1.03; Si -0.96 2.91 1.69; H 0.25 1.39 3.22"}}}}, "doubts": ["Some of these results are doubtful; see the notes after them."], "notes_on_the_results": {"doubts": ["No lower charge than the stablest was tried.", "At charge +1 in cell 4, the film ends 0.07 eV lower in r²SCAN once the guest is taken out again, and that gain isn't counted.", "At charge +2 in cell 3, in r²SCAN, r²SCAN+rVV10, PBEsol, HSE06 and DD-PBE0, a hole lies in the film, or in a new bond between its anions.", "At charge +2 in cell 4, in r²SCAN, r²SCAN+rVV10, PBEsol, HSE06 and DD-PBE0, a hole lies in the film, or in a new bond between its anions.", "At charge +2 in cell 4, the program questions the state or energy in HSE06 (gap_may_close).", "At charge +2, the cells' sites rank quite differently in DD-PBE0 than in r²SCAN, so the mean there is probably too high, and its levels unsure."]}, "run_times": ["the guest's starting places, by geometry alone, 4 runs: 16 to 42 s each on 4 vCPUs (Intel Xeon).", "relaxations with a learned potential, and not DFT, 32 runs (141 atoms): 5 to 44 s each on one shared H100.", "relaxations at each charge, in r²SCAN at the searches' cutoff, in our DFT code, 4 runs (141 atoms): 70 to 112 s each on one H100.", "single points in r²SCAN, then r²SCAN+rVV10, then PBEsol, with the search for lower states, in our DFT code, 20 runs (140 to 141 atoms): 51 to 292 s each on 8 vCPUs (AMD EPYC, AMD EPYC 9755).", "single points in HSE06, then DD-PBE0, with the search for lower states, in our DFT code, 4 runs (140 atoms): 12 to 20 s each on one H200.", "single points in HSE06, then DD-PBE0, with the search for lower states, in our DFT code, 16 runs (141 atoms): 14 to 37 s each on one H100.", "relaxations of the film with the guest taken out, in r²SCAN at the searches' cutoff, in our DFT code, 4 runs (140 atoms): 209 to 280 s each on 4 vCPUs (AMD EPYC 9755).", "single points in r²SCAN, with the search for lower states, in our DFT code, 3 runs (140 atoms): 38 to 119 s each on 8 vCPUs (AMD EPYC 9755).", "relaxations at each charge, in r²SCAN at the searches' cutoff, in our DFT code (141 atoms): 196 s on 4 vCPUs (AMD EPYC 9755).", "the free atom in r²SCAN, in our DFT code (1 atoms): 19 s on 8 vCPUs (AMD EPYC).", "the free atom in r²SCAN+rVV10, in our DFT code (1 atoms): 20 s on 8 vCPUs (AMD EPYC).", "the free atom in PBEsol, in our DFT code (1 atoms): 10 s on 8 vCPUs (AMD EPYC).", "the free atom in HSE06, in our DFT code (1 atoms): 25 s on 8 vCPUs (AMD EPYC).", "the free atom in DD-PBE0, in our DFT code (1 atoms): 42 s on 8 vCPUs (AMD EPYC).", "the guest's own crystal, relaxed in r²SCAN, in our DFT code (1 atoms): 9 s on 8 vCPUs (AMD EPYC).", "the guest's own crystal, relaxed in r²SCAN+rVV10, in our DFT code (1 atoms): 10 s on 8 vCPUs (AMD EPYC).", "the guest's own crystal, relaxed in PBEsol, in our DFT code (1 atoms): 7 s on 8 vCPUs (AMD EPYC)."]}